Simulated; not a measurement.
{"title": "In(CH₃)₂* → InCH₃* + CH₃*, at the two atoms of one dimer (Si–In(CH₃)₂ and Si–CH₃) on Si(001)-2×1", "sort": "decomposition of an adsorbed fragment", "process": "epitaxy on Si from the vapour, or its doping, pretreatment or contamination", "equation": "In(CH₃)₂* → InCH₃* + CH₃*", "surface": "Si(001)-2×1: rows of dimers, eight to a cell. It is clean but for the reacting site. The site is the two atoms of one dimer (Si and Si), of which the first bears In(CH₃)₂ and the second CH₃. In the equation, * marks a group on the surface.", "series": [{"series": "decomposition of an adsorbed fragment, as the reaction changes (crystal: Si; face: (001)-2×1; cover of the other sites: none; site: the two atoms of one dimer; other atom's group: CH₃)", "what_changes": "the reaction", "here": "In(CH₃)₂* → InCH₃* + CH₃*, at the two atoms of one dimer (Si–In(CH₃)₂ and Si–CH₃)"}, {"series": "decomposition of an adsorbed fragment, as the crystal changes (reaction: In(CH₃)₂* → InCH₃* + CH₃*; face: (001)-2×1; cover of the other sites: none; site: the two atoms of one dimer; other atom's group: CH₃)", "what_changes": "the crystal", "here": "Si, at the two atoms of one dimer (Si–In(CH₃)₂ and Si–CH₃)"}, {"series": "decomposition of an adsorbed fragment, as the crystal changes (reaction: In(CH₃)₂* → InCH₃* + CH₃*; face: (001)-2×1; cover of the other sites: none; other atom's group: CH₃; strain: that of growth on Si; at the two atoms of one dimer (Si–In(CH₃)₂ and Si–CH₃))", "what_changes": "the crystal", "here": "Si"}, {"series": "decomposition of an adsorbed fragment, as the site changes (reaction: In(CH₃)₂* → InCH₃* + CH₃*; crystal: Si; face: (001)-2×1; cover of the other sites: none; other atom's group: CH₃)", "what_changes": "the site", "here": "at the two atoms of one dimer (Si–In(CH₃)₂ and Si–CH₃)"}, {"series": "decomposition of an adsorbed fragment, as the top layers change (reaction: In(CH₃)₂* → InCH₃* + CH₃*; crystal: Si; face: (001)-2×1; cover of the other sites: none; site: the two atoms of one dimer; other atom's group: CH₃)", "what_changes": "the top layers", "here": "the crystal's own, at the two atoms of one dimer (Si–In(CH₃)₂ and Si–CH₃)"}], "method": {"slab": "The slab has 7 atomic layers, and was built at the bulk's r²SCAN+rVV10 lattice constants. Its lowest two layers are held, as is the underside's ending of H. The top's reconstruction and cover were chosen, and weren't tested against others. For this record DFT relaxed all but the 64 held atoms of the slab's 157 (InSi₁₁₂C₃H₄₁), in a periodic cell of 15.37 by 15.37 Å at 90° (2.36 nm²) that is 27.5 Å high.", "dft": "Plane-wave PAW DFT in our DFT code, with a cutoff of 510 eV (around which the plane waves fade out), the single k-point (0.25, 0.25), Gaussian smearing of 0.02 eV and a dipole correction. Structures were converged on r²SCAN+rVV10's own forces, to 0.03 eV/Å unless a doubt says otherwise, by our optimiser, in which a learned potential only chooses the next point. Each energy is then a single point with a search for lower electronic states, magnetic ones included. The values in HSE06-D3(BJ), rev-vdW-DF2 and RPBE are such single points on r²SCAN+rVV10's structures, and not those methods' own minima or saddles. RPBE has no dispersion term, so can put a state that dispersion binds, as it does a large adsorbed molecule, far too high.", "search": "Paths were searched with the potential PET-MAD (PET-MAD-S 1.6, learned from r²SCAN without spin), with D3(BJ) added. From 7 choices of reacting atoms it relaxed 112 poses with the bonds half made, tried to climb from 18 of them to saddles, and drove the bonds from 10 other starts, and found 5 paths, repeats included. The choices were of these sorts: the group's CH₃ moves to a surface Si atom that is two bonds from its site, and its In atom bonds to a surface Si atom that is bonded to its site; the group's CH₃ moves to a surface Si atom that is two bonds from its site, and its In atom bonds to a surface Si atom that is two bonds from its site; the group's CH₃ moves to a surface Si atom that is three or more bonds from its site, and its In atom bonds to a surface Si atom that is bonded to its site; the group's CH₃ moves to a surface Si atom that is three or more bonds from its site, and its In atom bonds to a surface Si atom that is two bonds from its site. 2 of the lowest paths were then tried in DFT. The record gives one that runs downhill from the gas if there is one, and otherwise the lowest, preferring those without side reactions. Each saddle has a negative curvature in DFT, and was followed down on both sides. A lower path, or another reaction altogether, may exist.", "zero_point_terms": "They are harmonic, from the vibrations of 18 atoms at and around the reacting bonds, with all the others held. Each is for r²SCAN+rVV10's own states, and needn't suit a method whose value is between others.", "warnings": "The optimiser's points go through the program's interface for dynamics, which can warn of a trajectory's energy whenever the search jumps to an unrelated structure. A real change of electronic state at a given structure shows against its single point, and is then listed as a doubt."}, "known_errors": ["This sort of step missed our check against measurements. Against a barrier that we estimated from the measured lifetime of SiH₃ on Si(001) and an assumed prefactor, with zero-point terms added and the lowest of our mechanisms, r²SCAN+rVV10 was 0.34 eV too low (36% of its size). On the same structures the error was 0.34 eV (37%) in HSE06-D3(BJ), 0.53 eV (56%) in rev-vdW-DF2, 0.40 eV (43%) in RPBE.", "In 94 random steps of this kind, a second search with two to four times the tries found a path more than 0.1 eV lower, or one with no barrier, in 6, where barriers averaged 1.0 eV. Six slower ones hadn't ended, and neither search can find a mechanism that wasn't among its routes.", "On our structures, mostly of non-metals, VASP's single points repeated 133 of r²SCAN+rVV10's barriers to 0.008 eV on average (1% of their mean size), and 159 reaction energies to 0.012 eV (1%). A finer k-mesh moved such values by under 0.01 eV on average (under 1%), and by 0.17 eV at most.", "Energies are electronic ones, extrapolated to no smearing, with no zero-point, thermal or entropy terms and no spin–orbit coupling. They hold for this slab and coverage, and the slab's size wasn't varied for this case."], "doubts": ["Some of these results are doubtful; see the notes after them."], "reacting_bonds": {"site_and_mechanism": "the group's CH₃ moves to a surface Si atom that is three or more bonds from its site, and its In atom bonds to a surface Si atom that is two bonds from its site", "bonds_to_form": ["C150–Si10", "In149–Si7"], "bonds_to_break": ["In149–C150"]}, "outcome": "One saddle was found on the path.", "values": [{"quantity": "barrier", "definition": "The energy of the saddle less that of the surface before the step. The path itself starts 0.06 eV above the latter, and no barrier between those two was calculated.", "eV": {"r²SCAN+rVV10": 0.23, "HSE06-D3(BJ)": 0.25, "rev-vdW-DF2": 0.24, "RPBE": 0.24}, "agreement": "The slab's 3 methods with dispersion span 0.02 eV, or 9% of r²SCAN+rVV10's value.", "zero_point_term_to_add_eV": {"r²SCAN+rVV10": -0.02}}, {"quantity": "reverse barrier", "definition": "The energy of the saddle less that of the path's end.", "eV": {"r²SCAN+rVV10": 1.81, "HSE06-D3(BJ)": 1.68, "rev-vdW-DF2": 1.45, "RPBE": 1.5}, "agreement": "The slab's 3 methods with dispersion span 0.36 eV, or 20% of r²SCAN+rVV10's value.", "zero_point_term_to_add_eV": {"r²SCAN+rVV10": -0.06}}, {"quantity": "reaction energy", "definition": "The energy of the path's end less that of the surface before the step. It's negative where the step releases energy. The product is the minimum in which this path ends, and may not be the lowest.", "eV": {"r²SCAN+rVV10": -1.58, "HSE06-D3(BJ)": -1.43, "rev-vdW-DF2": -1.21, "RPBE": -1.26}, "agreement": "The slab's 3 methods with dispersion agree on the sign, and span 0.37 eV, or 23% of r²SCAN+rVV10's value. RPBE, without dispersion, has the same sign as r²SCAN+rVV10.", "zero_point_term_to_add_eV": {"r²SCAN+rVV10": 0.04}}, {"quantity": "reaction energy to the lowest product found", "definition": "The same equation's energy, to the lowest product of a separate search over sites and conformers, which was built by rule and relaxed by DFT. No path to that product was calculated. This case's series take this value. Its route or site, before it relaxed: the group's In atom bridges to a Si atom of the next dimer along the row, and what it loses takes that dimer's other atom. In it Si15 is bonded to Si31, Si27, Si16 and In149; Si16 is bonded to C150, Si28, Si32 and Si15; In149 is bonded to C154, Si11, Si15 and Si27; C150 is bonded to H153, H152, H151 and Si16.", "eV": {"r²SCAN+rVV10": -1.8, "HSE06-D3(BJ)": -1.73, "rev-vdW-DF2": -1.66, "RPBE": -1.63}, "agreement": "The slab's 3 methods with dispersion agree on the sign, and span 0.14 eV, or 8% of r²SCAN+rVV10's value. RPBE, without dispersion, has the same sign as r²SCAN+rVV10."}], "rate_constants": {"about": "log₁₀ of rates in s⁻¹ over one saddle at one site, by harmonic transition-state theory. Each takes its method's energies, and r²SCAN+rVV10's quantum vibrations of the atoms that the zero-point terms cover, with those under 50 cm⁻¹ raised to that. The spread is that of the methods with dispersion. It isn't the whole error, since tunnelling, other paths, anharmonic motion and the other atoms' entropy are left out. None is given where a barrier is too low for the theory, or from a molecule that the method binds by under 3kT. They haven't been checked against measurements, and aren't rates of growth or etching.", "tables": [{"of": "From the surface before the step over the saddle.", "rates": [{"celsius": 400, "log10_per_second": {"r²SCAN+rVV10": 11.0, "HSE06-D3(BJ)": 10.9, "rev-vdW-DF2": 10.9, "RPBE": 11.0}, "spread_in_decades": 0.1}, {"celsius": 600, "log10_per_second": {"r²SCAN+rVV10": 11.4, "HSE06-D3(BJ)": 11.3, "rev-vdW-DF2": 11.4, "RPBE": 11.4}, "spread_in_decades": 0.1}, {"celsius": 800, "log10_per_second": {"r²SCAN+rVV10": 11.7, "HSE06-D3(BJ)": 11.6, "rev-vdW-DF2": 11.6, "RPBE": 11.7}, "spread_in_decades": 0.1}, {"celsius": 1000, "log10_per_second": {"r²SCAN+rVV10": 11.8, "HSE06-D3(BJ)": 11.8, "rev-vdW-DF2": 11.8, "RPBE": 11.8}, "spread_in_decades": 0.0}]}, {"of": "Backwards from the path's end over the saddle.", "rates": [{"celsius": 400, "log10_per_second": {"r²SCAN+rVV10": 0.0, "HSE06-D3(BJ)": 1.0, "rev-vdW-DF2": 2.7, "RPBE": 2.3}, "spread_in_decades": 2.7}, {"celsius": 600, "log10_per_second": {"r²SCAN+rVV10": 3.1, "HSE06-D3(BJ)": 3.8, "rev-vdW-DF2": 5.1, "RPBE": 4.9}, "spread_in_decades": 2.0}, {"celsius": 800, "log10_per_second": {"r²SCAN+rVV10": 5.0, "HSE06-D3(BJ)": 5.6, "rev-vdW-DF2": 6.7, "RPBE": 6.5}, "spread_in_decades": 1.7}, {"celsius": 1000, "log10_per_second": {"r²SCAN+rVV10": 6.3, "HSE06-D3(BJ)": 6.9, "rev-vdW-DF2": 7.8, "RPBE": 7.6}, "spread_in_decades": 1.5}]}]}, "notes": ["HSE06-D3(BJ)'s values are less sure, since the program warned of the surface before the step, the saddle and the path's end (dispersion reference change)."], "states": {"about": "All of these are r²SCAN+rVV10's, unless a key names another method. An atom's number is its place in the cell, and a bonded neighbour is any atom within about 1.3 times the sum of the covalent radii, which at a saddle can be a mere contact. Energies count from the surface before the step, with any arriving gas far away. An imaginary wavenumber is from DFT's curvature along a direction that the optimiser's model gave, so its size is a lower limit. Bader's charges are left out where their basins were doubtful, and on a slab with covalent bonds between like atoms, where their signs can mislead. Löwdin's are on another scale, and are too positive by the electrons that their orbitals miss, as their mean shows. Atoms' moments are Hirshfeld's. A slab's gap and edges are those of the whole thin slab at its k-points, surface states and underside included, so they aren't the material's own. Those points omit Γ, so they can overstate even the slab's gap, and serve only to compare states. The dipole is the whole cell's, and is positive where its positive end is on top.", "in_order": [{"state": "the surface before the step", "is": "a minimum", "energy_eV": 0.0, "lengths_Å": {"C150–Si10": 3.89, "In149–Si7": 4.61, "In149–C150": 2.17}, "bonded_neighbours_Å": {"Si7": "Si8 2.31, Si19 2.37, Si23 2.39", "Si10": "Si9 2.36, Si26 2.38, Si22 2.38", "In149": "C154 2.17, C150 2.17, Si11 2.67", "C150": "H152 1.09, H151 1.09, H153 1.09, In149 2.17"}, "loewdin_charges_e": {"Si7": -0.15, "Si10": -0.14, "In149": 0.69, "C150": -0.76, "mean of all atoms": 0.04}, "gap_eV": {"r²SCAN+rVV10": 0.58, "HSE06-D3(BJ)": 0.96}, "band_edges_from_the_vacuum_eV": {"r²SCAN+rVV10": {"highest_filled": -5.05, "lowest_empty": -4.47}, "HSE06-D3(BJ)": {"highest_filled": -5.23, "lowest_empty": -4.28}}, "dipole_e_Å": 0.06}, {"state": "the path's start", "is": "a minimum", "energy_eV": 0.06, "lengths_Å": {"C150–Si10": 4.22, "In149–Si7": 2.93, "In149–C150": 2.18}}, {"state": "the saddle", "is": "a saddle", "energy_eV": 0.23, "lengths_Å": {"C150–Si10": 2.71, "In149–Si7": 3.97, "In149–C150": 2.28}, "angles_deg": {"In149–C150–Si10": 150, "C150–In149–Si7": 109}, "imaginary_wavenumber_per_cm": 105, "bonded_neighbours_Å": {"Si7": "Si8 2.34, Si19 2.39, Si23 2.39", "Si10": "Si22 2.35, Si26 2.35, Si9 2.36", "In149": "C154 2.15, C150 2.28, Si11 2.57", "C150": "H153 1.09, H151 1.09, H152 1.09, In149 2.28"}, "loewdin_charges_e": {"Si7": -0.18, "Si10": 0.29, "In149": 0.74, "C150": -0.74, "mean of all atoms": 0.04}, "gap_eV": {"r²SCAN+rVV10": 0.57, "HSE06-D3(BJ)": 0.95}, "dipole_e_Å": 0.22}, {"state": "the path's end", "is": "a minimum", "energy_eV": -1.58, "lengths_Å": {"C150–Si10": 1.88, "In149–Si7": 2.66, "In149–C150": 4.28}, "bonded_neighbours_Å": {"Si7": "Si23 2.37, Si19 2.38, Si8 2.39, In149 2.66", "Si10": "C150 1.88, Si26 2.36, Si22 2.37, Si9 2.39", "In149": "C154 2.17, Si11 2.66, Si7 2.66, Si23 3.20", "C150": "H153 1.09, H151 1.09, H152 1.09, Si10 1.88"}, "loewdin_charges_e": {"Si7": -0.08, "Si10": 0.39, "In149": 0.53, "C150": -0.72, "mean of all atoms": 0.04}, "moments_muB": {"cell": 0.0, "Si8": -0.57, "Si9": 0.56}, "gap_eV": {"r²SCAN+rVV10": 0.61, "HSE06-D3(BJ)": 0.96}, "dipole_e_Å": 0.33, "other_bonds_since_the_reactants": "Si23–In149 formed"}]}, "structures": {"about": "Positions in Å of the reacting groups and the atoms that hold them, with the vacuum along +z. The slab is periodic in its plane, so two bonded atoms may be printed a cell apart. The minima and saddles are r²SCAN+rVV10's.", "the path's start": "Si7 8.29 3.95 15.15; Si8 10.55 3.84 14.52; Si9 0.49 7.68 15.17; Si10 2.68 7.68 14.52; Si11 8.32 7.60 15.09; Si19 7.76 2.02 13.84; Si22 3.75 5.76 13.74; Si23 7.84 5.77 13.67; Si26 3.74 9.62 13.76; In149 7.53 6.00 17.10; C150 5.36 5.79 17.18; H151 5.03 5.80 18.22; H152 4.88 6.61 16.64; H153 5.06 4.85 16.72; C154 8.86 5.73 18.79", "the saddle": "Si7 8.26 3.90 15.22; Si8 10.49 3.83 14.54; Si9 0.54 7.68 15.30; Si10 2.83 7.68 14.71; Si11 8.33 7.68 14.98; Si19 7.77 2.04 13.82; Si22 3.72 5.77 13.69; Si23 7.81 5.73 13.74; Si26 3.72 9.61 13.71; In149 6.98 7.16 17.10; C150 4.79 7.51 16.58; H151 4.41 8.35 17.15; H152 4.95 7.72 15.53; H153 4.26 6.58 16.79; C154 7.28 6.43 19.11", "the path's end": "Si7 8.42 3.97 15.02; Si8 10.80 3.87 14.89; Si9 0.68 7.69 14.87; Si10 3.06 7.71 15.02; Si11 8.37 7.58 15.00; Si19 7.77 2.00 13.85; Si22 3.76 5.82 13.77; Si23 7.85 5.77 13.58; Si26 3.73 9.58 13.74; In149 7.52 5.78 16.76; C150 3.74 7.78 16.78; H151 3.35 8.66 17.29; H152 4.83 7.85 16.77; H153 3.44 6.90 17.35; C154 6.06 5.53 18.35"}, "notes_on_the_results": {"doubts": ["As relaxed, the path's start differs from the surface as it was built and described: it has gained 1 Si–In bond.", "The program warned of the lowest product in HSE06-D3(BJ) (dispersion reference change).", "A lower electronic state turned up at the path's end, and was relaxed there. The path itself was followed in a higher one."]}, "run_times": ["relaxations with the learned potential PET-MAD and D3(BJ) (157 atoms): 72 s on 8 vCPUs (AMD EPYC).", "r²SCAN+rVV10 relaxation in our DFT code, with the learned potential PET-MAD choosing the steps, 17 runs (157 to 159 atoms): 77 to 830 s each on 16 vCPUs (AMD EPYC, Intel Xeon).", "r²SCAN+rVV10 single point in our DFT code, with a search for lower electronic states, 22 runs (157 atoms): 179 to 1,432 s each on 16 vCPUs (AMD EPYC, Intel Xeon).", "search for the step's paths with the learned potential PET-MAD and D3(BJ) (157 atoms): 3,473 s on 16 vCPUs (AMD EPYC).", "r²SCAN+rVV10 search for saddles and their ends in our DFT code, with the learned potential PET-MAD choosing the steps, 2 runs (157 atoms): 2,288 to 4,341 s each on 16 vCPUs (AMD EPYC, Intel Xeon).", "rev-vdW-DF2 single point in our DFT code, with a search for lower electronic states, 2 runs (157 atoms): 93 to 142 s each on 16 vCPUs (AMD EPYC, Intel Xeon).", "RPBE single point in our DFT code, with a search for lower electronic states, 2 runs (157 atoms): 69 to 107 s each on 16 vCPUs (AMD EPYC).", "HSE06-D3(BJ) single point in our DFT code, with a search for lower electronic states, 2 runs (157 atoms): 768 to 1,050 s each on 16 vCPUs (AMD EPYC, Intel Xeon).", "rev-vdW-DF2 single points on 2 structures in our DFT code, with a search for lower electronic states (157 atoms): 234 s on 16 vCPUs (AMD EPYC).", "RPBE single points on 2 structures in our DFT code, with a search for lower electronic states (157 atoms): 463 s on 16 vCPUs (AMD EPYC 9755).", "HSE06-D3(BJ) single points on 2 structures in our DFT code, with a search for lower electronic states (157 atoms): 2,118 s on 16 vCPUs (Intel Xeon).", "r²SCAN+rVV10 force constants by finite differences in our DFT code, 7 runs (157 atoms): 1,287 to 7,293 s each on 16 vCPUs (AMD EPYC, Intel Xeon).", "rev-vdW-DF2 single points on 3 structures in our DFT code, with a search for lower electronic states (157 atoms): 1,472 s on 16 vCPUs (Intel Xeon).", "RPBE single points on 3 structures in our DFT code, with a search for lower electronic states (157 atoms): 473 s on 16 vCPUs (Intel Xeon).", "HSE06-D3(BJ) single points on 3 structures in our DFT code, with a search for lower electronic states (157 atoms): 84 s on one H100.", "search for the lowest product with the learned potential PET-MAD and D3(BJ) (157 atoms): 1,082 s on 16 vCPUs (AMD EPYC)."]}